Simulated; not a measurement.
{"formula": "Cr2GaC", "space_group": "P6_3/mmc", "property": "vacancy", "of": {"defect": "Ga vacancy", "charge": 0}, "method": {"name": "r²SCAN supercell, relaxed in a fixed cell", "program": "dft", "known_error": "In 25 pure metals the vacancy's energy was 0.3 eV from the measured one on average and up to 1.1 eV off; no alloy or metallic compound was checked, and of magnetic compounds only two oxides, whose O vacancies were 0.3 and 0.9 eV too high."}, "notes": ["It is in an antiferromagnetic supercell of 96 atoms that repeats every 10.3 Å.", "In the compound the chemical potential of Ga is at most its element's, and wherever it is lower, the vacancy costs less by as much.", "The remaining notes are on the crystal's structure and ground state.", "r²SCAN can give a metal moments that are too large, or that the real one lacks, and can choose the wrong order."], "structure": {"cell": {"a": 2.963, "c": 12.474}, "sites": [["Cr", "4f", "1/3", "2/3", 0.5834], ["Ga", "2c", "1/3", "2/3", 0.25], ["C", "2a", 0, 0, 0]], "relaxed_in": "r²SCAN", "starting_structure": "a calculated one from the Materials Project"}, "values": {"formation_energy_with_its_atom_put_in_its_element_eV": 2.05, "the_same_with_no_atom_moved_eV": 2.2, "element_as": "α-Ga (space group Cmce)", "change_of_net_moment_muB": 2.7}, "ground_state": {"method": "r²SCAN", "program": "dft", "energy_above_hull_meV_per_atom": 0, "magnetic_order": "antiferromagnetic"}, "notes_on_the_results": {"notes": ["Relaxing moves the nearest atoms: 6 Cr by 0.03 Å outwards on average; 6 Ga by 0.07 Å inwards on average.", "A learned potential (PET-OMat) gave DFT its first guess, and found no other low minimum by pushing the atoms around this vacancy."]}, "run_times": {"this_property": ["The learned potential PET-OMat, relaxations of a supercell with a vacancy (95 atoms, 1 defect position): 35 s on 16 vCPUs (AMD EPYC).", "r²SCAN relaxation in a fixed cell, 2 runs (3×3×3 k-mesh, spin-polarised, 4 steps): 31 min (96 atoms) and 32 min (95 atoms) on 16 vCPUs (AMD EPYC).", "r²SCAN single point, 3 runs (spin-polarised): from 19 s (8 atoms, 2,160 k-points) to 85 min (95 atoms, 180 k-points) on 16 vCPUs (AMD EPYC), summing to 91 min.", "r²SCAN single point (8 atoms, 324 k-points, spin-polarised): 34 s on 4 vCPUs (AMD EPYC).", "Together these used 41 vCPU-hours.", "Its runs, timed or not, include those on the perfect crystal, but not any shared ones behind its element's energy."]}}